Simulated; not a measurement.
{"series": "A molecule breaks one of a surface atom's bonds (the etchant: F₂; the proton's relay: none; the atom's end groups: H; the atom's bonds to the solid: 3; the kind of bond: one to the solid)", "what_changes": "the surface and its site, and where an atom has unlike bonds the one that breaks", "about": "These values are gathered from the members' own records, and the series may have further members that aren't given here. A pair of members is compared in the methods that have both. The methods disagree on it if two put it in opposite orders, each by more than any stated margin, and it's otherwise too close to tell if one is within that margin. Signs are counted likewise. A percentage is null where the mean size is within the margin. Agreement between methods doesn't show that they're right.", "quantities": [{"quantity": "the largest rise on the whole way from the reactants to the products, any desorption included, in eV", "methods_and_checks": [{"for": ["4H-SiC(000-1), with one H on each top C atom; site 1; (*Si)₃CH; bond to *Si (a back bond)", "4H-SiC(0001), with one H on each top Si atom; site 1; (*C)₃SiH; bond to *C (a back bond)", "Ge(100)-(2×1), with one H on each dimer atom; site 1; (*Ge)₂(*GeH)GeH; bond to *Ge (a back bond)", "Ge(110), with one H on each top Ge atom; site 1; (*Ge)(*GeH)₂GeH; bond to *Ge (a back bond)", "Ge(111), with one H on each top Ge atom; site 1; (*Ge)₃GeH; bond to *Ge (a back bond)", "Si(110), with one H on each top Si atom; site 1; (*Si)(*SiH)₂SiH; bond to *Si (a back bond)", "Si₀.₅Ge₀.₅(100)-(2×1), with one H on each dimer atom; site 2; (*Ge)(*GeH)(*Si)SiH; bond to *Ge (a back bond)", "Si₀.₅Ge₀.₅(100)-(2×1), with one H on each dimer atom; site 2; (*Ge)(*GeH)(*Si)SiH; bond to *Si (a back bond)", "Si₀.₅Ge₀.₅(100)-(2×1), with one H on each dimer atom; site 4; (*Ge)₂(*GeH)SiH; bond to *Ge (a back bond)", "Si₀.₅Ge₀.₅(100)-(2×1), with one H on each dimer atom; site 5; (*Ge)(*Si)(*SiH)GeH; bond to *Ge (a back bond)", "Si₀.₅Ge₀.₅(100)-(2×1), with one H on each dimer atom; site 5; (*Ge)(*Si)(*SiH)GeH; bond to *Si (a back bond)", "Si₀.₅Ge₀.₅(100)-(2×1), with one H on each dimer atom; site 6; (*GeH)(*Si)₂SiH; bond to *GeH (a dimer bond)", "Si₀.₅Ge₀.₅(100)-(2×1), with one H on each dimer atom; site 6; (*GeH)(*Si)₂SiH; bond to *Si (a back bond)"], "about": "Plane-wave PAW DFT on slabs in VASP 6.6.1, with no zero-point terms. A learned potential proposed the structures, r²SCAN+rVV10 converged them, and any other method is a single point on those. Where 17 saddles from the same search were set against experiments, mostly for small molecules on silicon and metals, r²SCAN+rVV10's energy from the gas was off by 0.38 eV on average (70% of their mean size), and too low in 16. Against seven measured activation energies of eliminations from silanes, halodisilanes and germanes in the gas, r²SCAN+rVV10 with zero-point terms was off by 0.18 eV on average (8%), and missed our mark on the changes between like reactions (0.28 eV off, or about 100% of their mean size). On those molecules ωB97M-V (7%) and CCSD(T) (5%) met our marks. The highest step of one atom's removal didn't predict the measured activation energies of eight whole etches of Si and SiO₂, and missed our mark. Three of those, all by halogens or their atoms, had a stage for which no path to a stable product was found, and the other five were off by 0.8 eV on average (about 80%). These checks, and any counts of repeated searches, are from calculations in our DFT code, another code. The quickest 26 of 28 steps that were searched afresh in both codes had the same sort of outcome, though in one a search found only a part of the path. Their r²SCAN+rVV10 barriers and other energies differed by a mean 0.018 eV (under 2%), and by at most 0.05 eV but for two reaction energies (0.13 and 0.28 eV), whose searches probably found different products. The other 2 weren't compared. RPBE has no dispersion term, so can put a state that dispersion binds, as it does a large adsorbed molecule, far too high. The methods' agreement is therefore also counted without it."}, {"for": ["Ge(110), with one H on each top Ge atom; site 1; (*Ge)(*GeH)₂GeH; bond to *GeH (a chain bond)", "Si(110), with one H on each top Si atom; site 1; (*Si)(*SiH)₂SiH; bond to *SiH (a chain bond)"], "about": "Plane-wave PAW DFT on slabs in VASP 6.6.1, with no zero-point terms. A learned potential proposed the structures, r²SCAN+rVV10 converged them, and any other method is a single point on those. Where 17 saddles from the same search were set against experiments, mostly for small molecules on silicon and metals, r²SCAN+rVV10's energy from the gas was off by 0.38 eV on average (70% of their mean size), and too low in 16. Against seven measured activation energies of eliminations from silanes, halodisilanes and germanes in the gas, r²SCAN+rVV10 with zero-point terms was off by 0.18 eV on average (8%), and missed our mark on the changes between like reactions (0.28 eV off, or about 100% of their mean size). On those molecules ωB97M-V (7%) and CCSD(T) (5%) met our marks. The highest step of one atom's removal didn't predict the measured activation energies of eight whole etches of Si and SiO₂, and missed our mark. Three of those, all by halogens or their atoms, had a stage for which no path to a stable product was found, and the other five were off by 0.8 eV on average (about 80%). These checks, and any counts of repeated searches, are from calculations in our DFT code, another code. The quickest 26 of 28 steps that were searched afresh in both codes had the same sort of outcome, though in one a search found only a part of the path. Their r²SCAN+rVV10 barriers and other energies differed by a mean 0.018 eV (under 2%), and by at most 0.05 eV but for two reaction energies (0.13 and 0.28 eV), whose searches probably found different products. The other 2 weren't compared. RPBE has no dispersion term, so can put a state that dispersion binds, as it does a large adsorbed molecule, far too high. The methods' agreement is therefore also counted without it. A value “on a cluster” is a hybrid's on the slab, corrected to the named method on a cluster that is cut from it, and so isn't independent of that hybrid's."}], "members": [{"member": "4H-SiC(000-1), with one H on each top C atom; site 1; (*Si)₃CH; bond to *Si (a back bond)", "note": "No path was found. A search for the etchant's first reaction there has a record of its own."}, {"member": "4H-SiC(0001), with one H on each top Si atom; site 1; (*C)₃SiH; bond to *C (a back bond)", "note": "No path was found. A search for the etchant's first reaction there has a record of its own. In its product one of the etchant's halogens bridges two atoms."}, {"member": "Ge(100)-(2×1), with one H on each dimer atom; site 1; (*Ge)₂(*GeH)GeH; bond to *Ge (a back bond)", "note": "No path was found. A search for the etchant's first reaction there has a record of its own."}, {"member": "Ge(110), with one H on each top Ge atom; site 1; (*Ge)(*GeH)₂GeH; bond to *Ge (a back bond)", "note": "No path was found. A search for the etchant's first reaction there has a record of its own. In the surface after the step F86 lies 1.9 Å under Ge49, where it may not get directly from the gas."}, {"member": "Ge(110), with one H on each top Ge atom; site 1; (*Ge)(*GeH)₂GeH; bond to *GeH (a chain bond)", "note": "No saddle was found. Its own record lists a doubt. A search for the etchant's first reaction there has a record of its own. Its path was found by leading the etchant in along one line, and a free one may react elsewhere first. Its molecule's second half binds only later, and may well land elsewhere.", "r²SCAN+rVV10": 0.0}, {"member": "Ge(111), with one H on each top Ge atom; site 1; (*Ge)₃GeH; bond to *Ge (a back bond)", "note": "No path was found. A search for the etchant's first reaction there has a record of its own. In the surface after the step F74 lies 1.8 Å under Ge46, where it may not get directly from the gas."}, {"member": "Si(110), with one H on each top Si atom; site 1; (*Si)(*SiH)₂SiH; bond to *Si (a back bond)", "note": "No path was found. A search for the etchant's first reaction there has a record of its own. In the surface after the step F86 lies 2.0 Å under Si49, where it may not get directly from the gas."}, {"member": "Si(110), with one H on each top Si atom; site 1; (*Si)(*SiH)₂SiH; bond to *SiH (a chain bond)", "note": "No saddle was found. Its own record lists a doubt. A search for the etchant's first reaction there has a record of its own. Its path was found by leading the etchant in along one line, and a free one may react elsewhere first. Its molecule's second half binds only later, and may well land elsewhere.", "r²SCAN+rVV10": 0.0}, {"member": "Si₀.₅Ge₀.₅(100)-(2×1), with one H on each dimer atom; site 2; (*Ge)(*GeH)(*Si)SiH; bond to *Ge (a back bond)", "note": "No path was found. A search for the etchant's first reaction there has a record of its own."}, {"member": "Si₀.₅Ge₀.₅(100)-(2×1), with one H on each dimer atom; site 2; (*Ge)(*GeH)(*Si)SiH; bond to *Si (a back bond)", "note": "No path was found. A search for the etchant's first reaction there has a record of its own."}, {"member": "Si₀.₅Ge₀.₅(100)-(2×1), with one H on each dimer atom; site 4; (*Ge)₂(*GeH)SiH; bond to *Ge (a back bond)", "note": "No path was found. A search for the etchant's first reaction there has a record of its own."}, {"member": "Si₀.₅Ge₀.₅(100)-(2×1), with one H on each dimer atom; site 5; (*Ge)(*Si)(*SiH)GeH; bond to *Ge (a back bond)", "note": "No path was found. A search for the etchant's first reaction there has a record of its own."}, {"member": "Si₀.₅Ge₀.₅(100)-(2×1), with one H on each dimer atom; site 5; (*Ge)(*Si)(*SiH)GeH; bond to *Si (a back bond)", "note": "No path was found. A search for the etchant's first reaction there has a record of its own."}, {"member": "Si₀.₅Ge₀.₅(100)-(2×1), with one H on each dimer atom; site 6; (*GeH)(*Si)₂SiH; bond to *GeH (a dimer bond)", "note": "No path was found. A search for the etchant's first reaction there has a record of its own."}, {"member": "Si₀.₅Ge₀.₅(100)-(2×1), with one H on each dimer atom; site 6; (*GeH)(*Si)₂SiH; bond to *Si (a back bond)", "note": "No path was found. A search for the etchant's first reaction there has a record of its own."}]}, {"quantity": "the reaction energy, in eV", "methods_and_checks": [{"for": ["4H-SiC(000-1), with one H on each top C atom; site 1; (*Si)₃CH; bond to *Si (a back bond)", "4H-SiC(0001), with one H on each top Si atom; site 1; (*C)₃SiH; bond to *C (a back bond)", "Ge(100)-(2×1), with one H on each dimer atom; site 1; (*Ge)₂(*GeH)GeH; bond to *Ge (a back bond)", "Ge(110), with one H on each top Ge atom; site 1; (*Ge)(*GeH)₂GeH; bond to *Ge (a back bond)", "Ge(111), with one H on each top Ge atom; site 1; (*Ge)₃GeH; bond to *Ge (a back bond)", "Si(110), with one H on each top Si atom; site 1; (*Si)(*SiH)₂SiH; bond to *Si (a back bond)", "Si₀.₅Ge₀.₅(100)-(2×1), with one H on each dimer atom; site 2; (*Ge)(*GeH)(*Si)SiH; bond to *Ge (a back bond)", "Si₀.₅Ge₀.₅(100)-(2×1), with one H on each dimer atom; site 2; (*Ge)(*GeH)(*Si)SiH; bond to *Si (a back bond)", "Si₀.₅Ge₀.₅(100)-(2×1), with one H on each dimer atom; site 4; (*Ge)₂(*GeH)SiH; bond to *Ge (a back bond)", "Si₀.₅Ge₀.₅(100)-(2×1), with one H on each dimer atom; site 5; (*Ge)(*Si)(*SiH)GeH; bond to *Ge (a back bond)", "Si₀.₅Ge₀.₅(100)-(2×1), with one H on each dimer atom; site 5; (*Ge)(*Si)(*SiH)GeH; bond to *Si (a back bond)", "Si₀.₅Ge₀.₅(100)-(2×1), with one H on each dimer atom; site 6; (*GeH)(*Si)₂SiH; bond to *GeH (a dimer bond)", "Si₀.₅Ge₀.₅(100)-(2×1), with one H on each dimer atom; site 6; (*GeH)(*Si)₂SiH; bond to *Si (a back bond)"], "about": "Plane-wave PAW DFT on slabs in VASP 6.6.1, with no zero-point terms. A learned potential proposed the structures, r²SCAN+rVV10 converged them, and any other method is a single point on those. Where 17 saddles from the same search were set against experiments, mostly for small molecules on silicon and metals, r²SCAN+rVV10's energy from the gas was off by 0.38 eV on average (70% of their mean size), and too low in 16. Against seven measured activation energies of eliminations from silanes, halodisilanes and germanes in the gas, r²SCAN+rVV10 with zero-point terms was off by 0.18 eV on average (8%), and missed our mark on the changes between like reactions (0.28 eV off, or about 100% of their mean size). On those molecules ωB97M-V (7%) and CCSD(T) (5%) met our marks. The highest step of one atom's removal didn't predict the measured activation energies of eight whole etches of Si and SiO₂, and missed our mark. Three of those, all by halogens or their atoms, had a stage for which no path to a stable product was found, and the other five were off by 0.8 eV on average (about 80%). These checks, and any counts of repeated searches, are from calculations in our DFT code, another code. The quickest 26 of 28 steps that were searched afresh in both codes had the same sort of outcome, though in one a search found only a part of the path. Their r²SCAN+rVV10 barriers and other energies differed by a mean 0.018 eV (under 2%), and by at most 0.05 eV but for two reaction energies (0.13 and 0.28 eV), whose searches probably found different products. The other 2 weren't compared. RPBE has no dispersion term, so can put a state that dispersion binds, as it does a large adsorbed molecule, far too high. The methods' agreement is therefore also counted without it."}, {"for": ["Ge(110), with one H on each top Ge atom; site 1; (*Ge)(*GeH)₂GeH; bond to *GeH (a chain bond)", "Si(110), with one H on each top Si atom; site 1; (*Si)(*SiH)₂SiH; bond to *SiH (a chain bond)"], "about": "Plane-wave PAW DFT on slabs in VASP 6.6.1, with no zero-point terms. A learned potential proposed the structures, r²SCAN+rVV10 converged them, and any other method is a single point on those. Where 17 saddles from the same search were set against experiments, mostly for small molecules on silicon and metals, r²SCAN+rVV10's energy from the gas was off by 0.38 eV on average (70% of their mean size), and too low in 16. Against seven measured activation energies of eliminations from silanes, halodisilanes and germanes in the gas, r²SCAN+rVV10 with zero-point terms was off by 0.18 eV on average (8%), and missed our mark on the changes between like reactions (0.28 eV off, or about 100% of their mean size). On those molecules ωB97M-V (7%) and CCSD(T) (5%) met our marks. The highest step of one atom's removal didn't predict the measured activation energies of eight whole etches of Si and SiO₂, and missed our mark. Three of those, all by halogens or their atoms, had a stage for which no path to a stable product was found, and the other five were off by 0.8 eV on average (about 80%). These checks, and any counts of repeated searches, are from calculations in our DFT code, another code. The quickest 26 of 28 steps that were searched afresh in both codes had the same sort of outcome, though in one a search found only a part of the path. Their r²SCAN+rVV10 barriers and other energies differed by a mean 0.018 eV (under 2%), and by at most 0.05 eV but for two reaction energies (0.13 and 0.28 eV), whose searches probably found different products. The other 2 weren't compared. RPBE has no dispersion term, so can put a state that dispersion binds, as it does a large adsorbed molecule, far too high. The methods' agreement is therefore also counted without it. A value “on a cluster” is a hybrid's on the slab, corrected to the named method on a cluster that is cut from it, and so isn't independent of that hybrid's."}], "members": [{"member": "4H-SiC(000-1), with one H on each top C atom; site 1; (*Si)₃CH; bond to *Si (a back bond)", "note": "Its own record lists a doubt. A search for the etchant's first reaction there has a record of its own.", "r²SCAN+rVV10": -2.19, "HSE06-D3(BJ)": -1.98, "rev-vdW-DF2": -1.99, "RPBE": -1.32}, {"member": "4H-SiC(0001), with one H on each top Si atom; site 1; (*C)₃SiH; bond to *C (a back bond)", "note": "Its own record lists a doubt. A search for the etchant's first reaction there has a record of its own. In its product one of the etchant's halogens bridges two atoms.", "r²SCAN+rVV10": -2.16, "HSE06-D3(BJ)": -1.98, "rev-vdW-DF2": -1.88, "RPBE": -0.99}, {"member": "Ge(100)-(2×1), with one H on each dimer atom; site 1; (*Ge)₂(*GeH)GeH; bond to *Ge (a back bond)", "note": "Its own record lists a doubt. A search for the etchant's first reaction there has a record of its own.", "r²SCAN+rVV10": -5.54, "HSE06-D3(BJ)": -5.3, "rev-vdW-DF2": -5.31, "RPBE": -4.84}, {"member": "Ge(110), with one H on each top Ge atom; site 1; (*Ge)(*GeH)₂GeH; bond to *Ge (a back bond)", "note": "Its own record lists a doubt. A search for the etchant's first reaction there has a record of its own. In the surface after the step F86 lies 1.9 Å under Ge49, where it may not get directly from the gas.", "r²SCAN+rVV10": -5.99, "HSE06-D3(BJ)": -5.75, "rev-vdW-DF2": -5.77, "RPBE": -5.42}, {"member": "Ge(110), with one H on each top Ge atom; site 1; (*Ge)(*GeH)₂GeH; bond to *GeH (a chain bond)", "note": "Its own record lists a doubt. A search for the etchant's first reaction there has a record of its own.", "r²SCAN+rVV10": -5.5, "HSE06-D3(BJ)": -5.28, "rev-vdW-DF2": -5.22, "RPBE": -4.61, "ωB97M-V on a cluster": -5.55}, {"member": "Ge(111), with one H on each top Ge atom; site 1; (*Ge)₃GeH; bond to *Ge (a back bond)", "note": "Its own record lists a doubt. A search for the etchant's first reaction there has a record of its own. In the surface after the step F74 lies 1.8 Å under Ge46, where it may not get directly from the gas.", "r²SCAN+rVV10": -5.34, "HSE06-D3(BJ)": -5.04, "rev-vdW-DF2": -5.09, "RPBE": -4.43}, {"member": "Si(110), with one H on each top Si atom; site 1; (*Si)(*SiH)₂SiH; bond to *Si (a back bond)", "note": "Its own record lists a doubt. A search for the etchant's first reaction there has a record of its own. In the surface after the step F86 lies 2.0 Å under Si49, where it may not get directly from the gas.", "r²SCAN+rVV10": -7.2, "HSE06-D3(BJ)": -6.91, "rev-vdW-DF2": -6.85, "RPBE": -6.41}, {"member": "Si(110), with one H on each top Si atom; site 1; (*Si)(*SiH)₂SiH; bond to *SiH (a chain bond)", "note": "Its own record lists a doubt. A search for the etchant's first reaction there has a record of its own.", "r²SCAN+rVV10": -6.88, "CCSD(T) on a cluster": -6.92, "HSE06-D3(BJ)": -6.66, "rev-vdW-DF2": -6.5, "RPBE": -5.83, "ωB97M-V on a cluster": -7.03}, {"member": "Si₀.₅Ge₀.₅(100)-(2×1), with one H on each dimer atom; site 2; (*Ge)(*GeH)(*Si)SiH; bond to *Ge (a back bond)", "note": "Its own record lists a doubt. A search for the etchant's first reaction there has a record of its own.", "r²SCAN+rVV10": -6.31, "HSE06-D3(BJ)": -6.08, "rev-vdW-DF2": -5.98, "RPBE": -5.44}, {"member": "Si₀.₅Ge₀.₅(100)-(2×1), with one H on each dimer atom; site 2; (*Ge)(*GeH)(*Si)SiH; bond to *Si (a back bond)", "note": "Its own record lists a doubt. A search for the etchant's first reaction there has a record of its own.", "r²SCAN+rVV10": -7.07, "HSE06-D3(BJ)": -6.83, "rev-vdW-DF2": -6.71, "RPBE": -6.18}, {"member": "Si₀.₅Ge₀.₅(100)-(2×1), with one H on each dimer atom; site 4; (*Ge)₂(*GeH)SiH; bond to *Ge (a back bond)", "note": "Its own record lists a doubt. A search for the etchant's first reaction there has a record of its own.", "r²SCAN+rVV10": -6.36, "HSE06-D3(BJ)": -6.12, "rev-vdW-DF2": -6.07, "RPBE": -5.55}, {"member": "Si₀.₅Ge₀.₅(100)-(2×1), with one H on each dimer atom; site 5; (*Ge)(*Si)(*SiH)GeH; bond to *Ge (a back bond)", "note": "Its own record lists a doubt. A search for the etchant's first reaction there has a record of its own.", "r²SCAN+rVV10": -5.48, "HSE06-D3(BJ)": -5.18, "rev-vdW-DF2": -5.28, "RPBE": -4.68}, {"member": "Si₀.₅Ge₀.₅(100)-(2×1), with one H on each dimer atom; site 5; (*Ge)(*Si)(*SiH)GeH; bond to *Si (a back bond)", "note": "Its own record lists a doubt. A search for the etchant's first reaction there has a record of its own.", "r²SCAN+rVV10": -6.18, "HSE06-D3(BJ)": -5.93, "rev-vdW-DF2": -5.92, "RPBE": -5.42}, {"member": "Si₀.₅Ge₀.₅(100)-(2×1), with one H on each dimer atom; site 6; (*GeH)(*Si)₂SiH; bond to *GeH (a dimer bond)", "note": "Its own record lists a doubt. A search for the etchant's first reaction there has a record of its own.", "r²SCAN+rVV10": -7.09, "HSE06-D3(BJ)": -6.91, "rev-vdW-DF2": -6.76, "RPBE": -6.22}, {"member": "Si₀.₅Ge₀.₅(100)-(2×1), with one H on each dimer atom; site 6; (*GeH)(*Si)₂SiH; bond to *Si (a back bond)", "note": "Its own record lists a doubt. A search for the etchant's first reaction there has a record of its own.", "r²SCAN+rVV10": -7.06, "HSE06-D3(BJ)": -6.82, "rev-vdW-DF2": -6.7, "RPBE": -6.16}], "agreement": {"margin": 0.03, "all methods but RPBE and ωB97M-V on a cluster and CCSD(T) on a cluster": {"on_each_member's_sign": {"agree": 15, "disagree": 0}, "on_each_pair's_order": {"agree": 97, "disagree": 1, "too_close_to_tell": 7}}, "all methods": {"on_each_member's_sign": {"agree": 15, "disagree": 0}, "on_each_pair's_order": {"agree": 94, "disagree": 1, "too_close_to_tell": 10}}, "HSE06-D3(BJ) against r²SCAN+rVV10": {"on_each_member's_sign": {"agree": 15, "disagree": 0}, "on_each_pair's_order": {"agree": 98, "disagree": 0, "too_close_to_tell": 7}, "mean_difference": 0.239, "mean_absolute_difference_as_percent_of_the_mean_size": 4.1, "mean_absolute_difference_in_changes_between_members_as_percent_of_their_mean_size": 2.5}, "rev-vdW-DF2 against r²SCAN+rVV10": {"on_each_member's_sign": {"agree": 15, "disagree": 0}, "on_each_pair's_order": {"agree": 99, "disagree": 0, "too_close_to_tell": 6}, "mean_difference": 0.288, "mean_absolute_difference_as_percent_of_the_mean_size": 5.0, "mean_absolute_difference_in_changes_between_members_as_percent_of_their_mean_size": 4.4}, "RPBE against r²SCAN+rVV10": {"on_each_member's_sign": {"agree": 15, "disagree": 0}, "on_each_pair's_order": {"agree": 97, "disagree": 0, "too_close_to_tell": 8}, "mean_difference": 0.857, "mean_absolute_difference_as_percent_of_the_mean_size": 14.9, "mean_absolute_difference_in_changes_between_members_as_percent_of_their_mean_size": 9.2}, "ωB97M-V on a cluster against r²SCAN+rVV10": {"on_each_member's_sign": {"agree": 2, "disagree": 0}, "on_each_pair's_order": {"agree": 1, "disagree": 0}, "mean_difference": -0.1, "mean_absolute_difference_as_percent_of_the_mean_size": 1.6, "mean_absolute_difference_in_changes_between_members_as_percent_of_their_mean_size": 7.2}}}]}